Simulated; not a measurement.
{"formula": "Sc2Hf2C3", "space_group": "C2/m", "property": "electric field gradients and quadrupole couplings", "method": {"name": "r²SCAN", "program": "dft", "known_error": "In our tests on 74 crystals, 83 quadrupole couplings of various elements lay typically 10% from the measured ones, and within 25% four times in five, though small ones can be far off."}, "notes": ["The gradients are for atoms at rest. Vzz is the tensor's principal value of largest size. A coupling is the size of eQVzz/h, for the isotope's tabulated quadrupole moment Q (Stone, IAEA, INDC(NDS)-0833, 2021). A site's number counts its element's sites in the structure's order.", "Spin–orbit coupling is left out, which can move the gradients at and beside Hf. In our tests it moved some heavy elements' by next to nothing, and Bi's in Bi₂Se₃ by over half."], "caution": "Some of these results are doubtful; see the notes after them.", "values": {"sites": {"Sc": {"Vzz_1e21_V_per_m2": -3.6, "asymmetry": 0.01, "Vzz_axis": "towards a neighbouring C", "isotope": "45Sc", "quadrupole_coupling_size_MHz": 19.2, "highest_NQR_line_MHz": 4.11}, "Hf": {"Vzz_1e21_V_per_m2": 28.7, "asymmetry": 0.06, "isotope": "177Hf", "quadrupole_coupling_size_MHz": 2335, "highest_NQR_line_MHz": 500}, "C1": {"Vzz_1e21_V_per_m2": 1.21, "asymmetry": 0.18}, "C2": {"Vzz_1e21_V_per_m2": 0.38, "asymmetry": 0.17}}}, "structure": {"cell": {"a": 10.977, "b": 3.293, "c": 5.734, "beta": 100.17}, "sites": [["Sc", "4i", 0.1364, 0, 0.3709], ["Hf", "4i", 0.373, 0, 0.1073], ["C", "2a", 0, 0, 0], ["C", "4i", 0.2473, 0, 0.7551]], "relaxed_in": "r²SCAN", "starting_structure": "a calculated one from the Alexandria database"}, "ground_state": {"method": "r²SCAN", "program": "dft", "energy_above_hull_meV_per_atom": 34, "magnetic_order": "none"}, "notes_on_the_results": {"notes": ["At Hf, C1 and C2, a coarser mesh of k-points may change the gradient by up to a quarter, or by 0.04 × 10²¹ V/m² where it is small."]}, "run_times": {"this_property": ["r²SCAN single point with electric field gradients, 2 runs (7 atoms): 17 s (1,920 k-points) and 37 s (3,960 k-points) on 16 vCPUs (AMD EPYC)."]}}